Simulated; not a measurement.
{"formula": "ScZrIn2", "space_group": "P4/mmm", "property": "magnetic moments under pressure", "method": {"name": "r²SCAN, from cells of slightly less and more volume with the shape and atoms relaxed, at 0 K", "program": "dft", "known_error": "In our tests of r²SCAN on three strongly magnetic metals, the net moment's fall with pressure was within 12% of the measured one in two of them, but three times too small in YFe₂, and in 29 crystals whose d ln m/d ln V was 1 or more, another meta-GGA found no magnetic order in half, and typically differed by a factor of two in the rest."}, "notes": ["The remaining notes are on the crystal's structure and ground state.", "r²SCAN can give a metal moments that are too large, or that the real one lacks, and can choose the wrong order."], "caution": "The crystal's structure or ground state is in some doubt; see the notes after the results.", "values": {"log_moment_slope_with_log_volume": 0.78, "hydrostatic_bulk_modulus_GPa": 84.0}, "structure": {"cell": {"a": 3.16, "c": 8.842}, "sites": [["Sc", "1a", 0, 0, 0], ["Zr", "1b", 0, 0, 0.5], ["In", "2h", 0.5, 0.5, 0.2495]], "relaxed_in": "r²SCAN", "starting_structure": "a calculated one from the Alexandria database"}, "ground_state": {"method": "r²SCAN", "program": "dft", "energy_above_hull_meV_per_atom": 2, "magnetic_order": "ferromagnetic", "kind_of_order_is_decided_in_this_method": false}, "notes_on_the_results": {"notes": ["With 2% less and more volume (steps of 0.02 in ln V), and the shape and atoms relaxed, in the same magnetic order, the pressure changes by +1.76 and −1.60 GPa, which is a bulk modulus of 84.0 GPa. Each 1% of volume changes a by 0.35% and c by 0.30%.", "The integral of the spin density's size, which is 0.16 μB per atom, changes by −1.62% when squeezed and by +1.49% when stretched, so d ln m/d ln V is 0.78. The net moment changes by −0.003 and +0.004 μB per formula unit.", "The remaining notes are on the crystal's structure and ground state.", "The magnetic order is undecided, since the lowest states are too close to rank with confidence."]}, "run_times": {"this_property": ["r²SCAN relaxation in a fixed cell, 7 runs (4 atoms, 2,250 k-points, spin-polarised): from 7 s (1 step) to 22 s (3 steps) on 16 vCPUs, summing to 98 s."]}}